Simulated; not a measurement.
{"formula": "Ba4SrFe5O15", "space_group": "P4/mmm", "property": "magnetocrystalline anisotropy and orbital moments", "method": {"name": "r²SCAN with spin–orbit coupling, by second variation with a local stand-in for r²SCAN's exchange–correlation kernel in the spins' response", "program": "dft", "known_error": "On 20 ferromagnetic metals in our tests, given their measured structures and orders, it had the measured easy direction for 15 and the anisotropy constant within a factor of two for 10, but another order can reverse its sign."}, "notes": ["The finest k-mesh has 1,296 points, with 169 empty bands and a smearing of 0.1 eV.", "An element's sites are numbered as they come in the structure.", "The remaining notes are on the crystal's structure and ground state.", "r²SCAN+U can choose the wrong magnetic order, or give one to a crystal that really has none."], "caution": "The crystal's structure or ground state is in some doubt; see the notes after the results.", "values": {"anisotropy_constant_MJ_per_m3": null}, "structure": {"cell": {"a": 3.94, "c": 19.703}, "sites": [["Ba", "2g", 0, 0, 0.1965], ["Ba", "2g", 0, 0, 0.3992], ["Sr", "1a", 0, 0, 0], ["Fe", "1d", 0.5, 0.5, 0.5], ["Fe", "2h", 0.5, 0.5, 0.0967], ["Fe", "2h", 0.5, 0.5, 0.2983], ["O", "1c", 0.5, 0.5, 0], ["O", "2e", 0, 0.5, 0.5], ["O", "2h", 0.5, 0.5, 0.1944], ["O", "2h", 0.5, 0.5, 0.4003], ["O", "4i", 0, 0.5, 0.094], ["O", "4i", 0, 0.5, 0.2975]], "relaxed_in": "r²SCAN+U (U = 2.5 eV on Fe)", "starting_structure": "a calculated one from the Materials Project"}, "ground_state": {"method": "r²SCAN+U", "program": "dft", "energy_above_hull_meV_per_atom": 39, "magnetic_order": "ferromagnetic"}, "notes_on_the_results": {"notes": ["None of the figures below is given as a value, since it is an oxide or a halide that comes out as a metal, which is often false and then spoils the anisotropy.", "Spin–orbit coupling is added to the collinear state by second variation. In r²SCAN the spin moments within atomic spheres are Fe1 3.25, Fe2 3.18, Fe3 3.40, O1 0.14, O2 0.13, O3 0.13, O4 0.14, O5 0.11, O6 0.15 μB. This calculation leaves out the U, so its moments and gap differ from the ground state's. The net spin moment gives μ₀M = 0.76 T.", "The spins come out lying in the plane at right angles to c. Along c they cost 0.0109 meV per magnetic atom more, so K = −0.0286 MJ/m³, to within about 0.0051 from the k-points and their smearing.", "Orbital moments within atomic spheres, in second variation, with the spins along c and then along a, and positive where parallel to the atom's spin: Fe1 0.013 and 0.012; Fe2 0.011 and 0.010; Fe3 0.012 and 0.013; O1 −0.001 and 0.004; O2 0.003 and 0.001; O3 −0.002 and 0.003; O4 −0.001 and 0.003; O5 0.003 and 0.001; O6 0.003 and 0.001 μB.", "The remaining notes are on the crystal's structure and ground state.", "The Fe ions lie on a symmetry axis and, by a rough count from the net moment, may have their d level partly filled, and no run started from a Jahn–Teller distortion that alternates from ion to ion. So r²SCAN+U could have missed a gap that needs such a distortion, or an order of the orbitals or charges.", "The crystal comes out as a metal with its U, which suits insulators: a U favours moments, and an order of charges or orbitals that would open a gap can be missed."]}, "run_times": {"this_property": ["r²SCAN single point with force-theorem magnetic anisotropy, 2 runs (25 atoms, 162 k-points, spin-polarised): 75 s and 3.3 min (1,296-point k-mesh for the non-self-consistent bands) on 16 vCPUs (AMD EPYC).", "pymatgen, Ewald sums of magnetic dipoles: 1 s on 4 vCPUs (AMD EPYC).", "Together these used 73 vCPU-minutes."]}}